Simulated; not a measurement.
{"formula": "CsK2Na3Cl6", "space_group": "C2/m", "property": "relaxed structure and formation energy", "method": {"name": "r²SCAN+rVV10", "program": "dft"}, "notes": ["A learned potential took the relaxation's first steps, and DFT finished it. No distortion of lower symmetry was looked for, except any that an order of spins or orbitals brings, so the crystal may be unstable against one.", "The hull is built from a list of measured and predicted phases of these elements, in the same method. Most of those were relaxed by a learned potential and then loosely by DFT, which in a few left the potential's cell as it was.", "A label such as Na1 counts that element's sites, in the structure's order.", "The formation energy is relative to bcc Cs, bcc K, bcc Na and Cl₂ molecules.", "Our list of phases has no other structure of this formula, so none was compared.", "The gap of a halide in r²SCAN+rVV10 is typically 25 to 35% too narrow, by our tests."], "structure": {"cell": {"a": 18.741, "b": 4.195, "c": 8.674, "beta": 105.2}, "sites": [["Cs", "2a", 0, 0, 0], ["K", "4i", 0.3329, 0, 0.6656], ["Na", "2c", 0, 0, 0.5], ["Na", "4i", 0.3328, 0, 0.1735], ["Cl", "4i", 0.1619, 0, 0.5952], ["Cl", "4i", 0.1801, 0, 0.0727], ["Cl", "4i", 0.4923, 0, 0.2875]], "relaxed_in": "r²SCAN+rVV10", "before_relaxation": {"source": "a calculated one from the Alexandria database", "space_group": "C2/m", "cell": {"a": 19.099, "b": 4.319, "c": 8.79, "beta": 104.24}, "sites": [["Cs", "2a", 0, 0, 0], ["K", "4i", 0.3313, 0, 0.6632], ["Na", "2c", 0, 0, 0.5], ["Na", "4i", 0.3317, 0, 0.1771], ["Cl", "4i", 0.1621, 0, 0.5943], ["Cl", "4i", 0.179, 0, 0.0728], ["Cl", "4i", 0.4931, 0, 0.2861]]}}, "values": {"formation_energy_eV_per_atom": -2.175, "energy_above_hull_meV_per_atom": 51, "cohesive_energy_eV_per_atom": 3.33, "band_gap_eV": 5.48, "gap_is_direct": true, "least_direct_gap_eV": 5.48, "density_g_per_cm3": 2.49, "volume_Å3_per_atom": 27.42, "magnetic_order": "none", "dimensions_of_bonding": 3, "is_polar": false, "nearest_neighbours_Å": {"Na–Cl": 2.76, "K–Cl": 3.1, "Cs–Cl": 3.27}, "neighbours": {"Cs": "6 Cl (2 at 3.27 and 4 at 3.29 Å) [CsCl₆ octahedron, angles 79 to 101°]", "K": "6 Cl (3 at 3.10, 2 at 3.15 and 1 at 3.19 Å) [KCl₆ octahedron, angles 82 to 100°]", "Na1": "6 Cl (4 at 2.77 and 2 at 2.93 Å) [NaCl₆ octahedron, angles 82 to 98°]", "Na2": "6 Cl (1 at 2.76, 3 at 2.89 and 2 at 2.96 Å) [NaCl₆ octahedron, angles 84 to 97°]", "Cl1": "3 Na (2 at 2.89 and 1 at 2.93 Å) and 3 K at 3.10 Å", "Cl2": "3 Na (1 at 2.76 and 2 at 2.96 Å), 2 K at 3.15 Å and 1 Cs at 3.27 Å", "Cl3": "3 Na (2 at 2.77 and 1 at 2.89 Å), 1 K at 3.19 Å and 2 Cs at 3.29 Å"}, "lowest_mixture_of_other_formulas": [{"formula": "NaCl", "space_group": "Fm-3m", "share_of_atoms": 0.5, "formation_energy_eV_per_atom": -2.147, "structure_is_from": "the Materials Project"}, {"formula": "KCl", "space_group": "Fm-3m", "share_of_atoms": 0.333, "formation_energy_eV_per_atom": -2.288, "structure_is_from": "the Materials Project"}, {"formula": "CsCl", "space_group": "Pm-3m", "share_of_atoms": 0.167, "formation_energy_eV_per_atom": -2.341, "structure_is_from": "the Materials Project"}], "energy_above_that_mixture_meV_per_atom": 51}, "notes_on_the_results": {"notes": ["Through its 6 Cl, each Na shares edges with 6 Na. That count leaves out Cs and K.", "No moments survive from a start with parallel spins.", "The band gap is direct, at Γ. The valence bands are as high at the zone-boundary point k = (0.5, 0.5, −0.5), to within 0.01 eV. Here k is in the reciprocal axes of the conventional cell."], "on_the_method": {"known_error": "On compounds with a large volume per atom in our tests, it missed measured formation enthalpies by 0.06 eV per atom and volumes by 1.7% on average. Its competing phases and elements may have used any of our builds. Put on one zero, their energies agreed within 0.13 meV per atom in nine of ten, but about one magnetic run in fifty ended in another state."}}, "run_times": {"relaxation_and_ground_state": ["The learned potential PET-MAD, first guess at the structure, which DFT may not use (12 atoms): 7 s on 4 vCPUs (AMD EPYC).", "r²SCAN+rVV10 single point (12 atoms, 36 k-points, spin-polarised): 20 s on 4 vCPUs (Intel Xeon).", "r²SCAN+rVV10 single point (12 atoms, 135 k-points): 11 s on 16 vCPUs (Intel Xeon).", "r²SCAN+rVV10 relaxation (12 atoms, 36 k-points, 4 steps): 7 s on 16 vCPUs (Intel Xeon).", "r²SCAN+rVV10 single point with band energies (12 atoms, 36 k-points, bands at 64 k-points): 10 s on 16 vCPUs (Intel Xeon).", "r²SCAN+rVV10 single point with band energies, 2 runs (12 atoms, 36 k-points): 12 s (bands at 15 k-points) and 15 s (bands at 21 k-points) on 4 vCPUs (Intel Xeon).", "Together these used 11 vCPU-minutes."]}}